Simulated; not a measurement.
{"formula": "Fr2NiCl5", "space_group": "P4/mmm", "property": "relaxed structure and formation energy", "method": {"name": "r²SCAN+U+rVV10 (U = 2.4 eV on Ni)", "program": "dft", "known_error": "On oxides and halides with a U in our tests, it missed measured formation enthalpies by 0.03 eV per atom and volumes by 2% on average."}, "notes": ["DFT took every step of the relaxation. No distortion of lower symmetry was looked for, except any that an order of spins or orbitals brings, so the crystal may be unstable against one.", "The values with spin–orbit coupling rest on a further run, with no atom moved and the spins started along c. All the others leave it out.", "The hull is built from a list of measured and predicted phases of these elements, in the same method. Most of those were relaxed by a learned potential and then loosely by DFT, which in a few left the potential's cell as it was.", "The energies of the metals with a U, and of O₂, F₂ and Cl₂, each have a shift that is fitted to measured formation enthalpies.", "A label such as Cl1 counts that element's sites, in the structure's order.", "The formation energy is relative to bcc Fr (a calculated form, as the solid has never been made), Ni's fitted energy and Cl₂'s fitted energy.", "Our list of phases has no other structure of this formula, so none was compared.", "Nearly all the compounds of Fr from which the hull is built are copies of like elements' compounds, so a missing competing phase is likelier than usual.", "Francium has no stable isotope, so this crystal is radioactive.", "Its gap is called direct or indirect in the zone of the magnetic cell, which is twice as large as the crystal's primitive cell and folds its bands.", "In our tests on five chlorides and bromides, the gap in r²SCAN with a U was up to 1.5 eV too narrow.", "r²SCAN+U+rVV10 can choose the wrong magnetic order, or give one to a crystal that really has none."], "caution": "Some of these results are doubtful; see the notes after them.", "values": {"formation_energy_eV_per_atom": -1.484, "energy_above_hull_meV_per_atom": 85, "band_gap_eV": 0.72, "gap_is_direct": false, "least_direct_gap_eV": 0.74, "density_g_per_cm3": 4.33, "volume_Å3_per_atom": 32.72, "magnetic_order": "antiferromagnetic", "kind_of_order_is_decided_in_this_method": true, "net_moment_μB_per_formula_unit": 0.0, "formation_energy_with_spin_orbit_eV_per_atom": -1.484, "band_gap_with_spin_orbit_eV": 0.72, "dimensions_of_bonding": 3, "is_polar": false, "nearest_neighbours_Å": {"Ni–Cl": 2.25, "Fr–Cl": 3.58}, "neighbours": {"Fr": "10 Cl (2 at 3.58 and 8 at 3.61 Å)", "Ni": "6 Cl (4 at 2.25 and 2 at 2.56 Å) [NiCl₆ octahedron, uneven bonds]", "Cl1": "2 Ni at 2.56 Å (180° apart) and 4 Fr at 3.58 Å", "Cl2": "1 Ni at 2.25 Å and 4 Fr at 3.61 Å"}, "lowest_mixture_of_other_formulas": [{"formula": "FrNiCl3", "space_group": "P6_3/mmc", "share_of_atoms": 0.625, "formation_energy_eV_per_atom": -1.585, "structure_is_by_analogy": true}, {"formula": "FrCl3", "space_group": "Pnma", "share_of_atoms": 0.25, "formation_energy_eV_per_atom": -1.21, "structure_is_by_analogy": true}, {"formula": "FrCl", "space_group": "Pm-3m", "share_of_atoms": 0.125, "formation_energy_eV_per_atom": -2.21, "structure_is_by_analogy": true}], "energy_above_that_mixture_meV_per_atom": 85}, "structure": {"cell": {"a": 7.155, "c": 5.113}, "sites": [["Fr", "2e", 0, 0.5, 0.5], ["Ni", "1a", 0, 0, 0], ["Cl", "1b", 0, 0, 0.5], ["Cl", "4j", 0.2222, 0.2222, 0]], "relaxed_in": "r²SCAN+U+rVV10 (U = 2.4 eV on Ni)", "before_relaxation": {"source": "a guess, made by putting other elements into another crystal's structure, with its cell estimated from like compounds, by learned potentials and a fit to DFT's volumes", "space_group": "P4/mmm", "cell": {"a": 7.292, "c": 5.07}, "sites": [["Fr", "2e", 0, 0.5, 0.5], ["Ni", "1a", 0, 0, 0], ["Cl", "1b", 0, 0, 0.5], ["Cl", "4j", 0.2199, 0.2199, 0]]}}, "notes_on_the_results": {"notes": ["Through its 6 Cl, Ni shares corners with 2 Ni (Ni–Cl–Ni 180°). That count leaves out Fr.", "The relaxed crystal is itself among the listed phases, one built by analogy with a form of Cs₂NiCl₅.", "Occupations of the d shells' natural orbitals, out of 1 for each spin, with U = 2.4 eV on Ni: Ni, majority 1.00 × 3, 0.99, 0.73 and minority 1.00 × 3, 0.38, 0.24.", "The electrons with a U may settle in several states, and this is the lowest that a search found in this cell."]}, "run_times": {"relaxation_and_ground_state": ["r²SCAN+U+rVV10 single point, 17 runs: from 17 s (8 atoms, 48 k-points, light settings) to 96 s (16 atoms, 3×3×3 k-mesh, spin-polarised, light settings) on 4 vCPUs (Intel Xeon), summing to 16 min.", "r²SCAN+U+rVV10 single point, 2 runs (16 atoms, spin-polarised): 37 s (72 k-points) and 50 s (32 k-points, light settings) on 16 vCPUs (Intel Xeon).", "r²SCAN+U+rVV10 search for the lowest filling of the orbitals, 3 runs (spin-polarised, light settings): from 46 s (16 atoms, 4 k-points) to 83 s (8 atoms, 8 k-points) on 4 vCPUs (Intel Xeon), summing to 3.0 min.", "r²SCAN+U+rVV10 relaxation, 2 runs (spin-polarised): 47 s (8 atoms, 144 k-points, 6 steps) and 2.9 min (16 atoms, 32 k-points, 4 steps) on 16 vCPUs.", "r²SCAN+U+rVV10 single point with band energies, 3 runs (16 atoms, spin-polarised): from 40 s (72 k-points, bands at 11 k-points) to 63 s (3×3×3 k-mesh, bands at 6 k-points) on 16 vCPUs (Intel Xeon), summing to 2.7 min.", "r²SCAN+U+rVV10+SOC single point with band energies (16 atoms, 3×3×3 k-mesh, bands at 6 k-points): 1.9 min on 16 vCPUs (AMD EPYC).", "Together these used 3.9 vCPU-hours."]}}